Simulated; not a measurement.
{"formula": "Li4TaO5", "space_group": "I4/m", "property": "band gap", "method": {"name": "HSE06, without phonons or spin–orbit coupling", "program": "dft", "known_error": "In our tests HSE06 and r²SCAN disagreed on which magnets are half-metals, as on Co₂MnSi and Co₂FeSi, and we have no test of one spin's gap against measurement."}, "notes": ["HSE06 exaggerates a metal's splitting of the spins, and can make a half-metal of one that really has no such gap, or no moments.", "The calculation keeps the crystal's symmetry, so it could miss a gap that needs orbitals or charges to order, or atoms to pair.", "The remaining notes are on the crystal's structure and ground state.", "Without a U, r²SCAN can turn an insulating oxide or halide with moments into a metal.", "r²SCAN can give a metal moments that are too large, or that the real one lacks, and can choose the wrong order."], "structure": {"cell": {"a": 6.656, "c": 4.074}, "sites": [["Li", "8h", 0.1875, 0.4229, 0], ["Ta", "2a", 0, 0, 0], ["O", "2b", 0, 0, 0.5], ["O", "8h", 0.0838, 0.7176, 0]], "relaxed_in": "r²SCAN", "starting_structure": "a calculated one from the Alexandria database"}, "values": {"band_gap_eV": 0.0, "gap_of_one_spin_eV": 5.81, "sizes_of_the_largest_moments_within_atomic_spheres_μB": {"O": 0.25}}, "ground_state": {"method": "r²SCAN", "program": "dft", "energy_above_hull_meV_per_atom": 110, "band_gap_eV": 0.0, "band_gap_with_spin_orbit_eV": 0.0, "magnetic_order": "ferromagnetic"}, "notes_on_the_results": {"notes": ["The valence and conduction bands overlap, by at least 0.30 eV.", "It is a half-metal in HSE06: the majority spin has a gap of 5.81 eV, with the Fermi level about 1.0 eV above the gap's lower edge.", "In r²SCAN it is a half-metal too."]}, "run_times": {"this_property": ["HSE06 single point with band energies (10 atoms, 192 k-points, bands at 8 k-points, spin-polarised): 2.9 min on 16 vCPUs (AMD EPYC).", "PBEsol+U single point (10 atoms, 45 k-points, spin-polarised): 4 s on 4 vCPUs (AMD EPYC).", "HSE06 single point (10 atoms, 192 k-points, spin-polarised): 33 s on 16 vCPUs (AMD EPYC).", "Together these used 55 vCPU-minutes."]}}